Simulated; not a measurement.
{"property": "binding of a point defect to a dislocation", "host": "AlP", "host_structure": "zinc-blende", "dislocation": "30° Shockley partial", "burgers_vector": "1/6⟨112⟩, 2.24 Å long", "line": "⟨110⟩", "glide_plane": "{111}", "core": "P core", "form": "glide set, with its core atoms paired along the line", "defect": "Si in place of P", "series": ["Substitutes for P, and its vacancy, at the 30° Shockley partial (P core) in AlP, by defect", "Si in place of P at the dislocations of AlP, by dislocation"], "definition": "The defect's energy in the perfect crystal less that at its best place found at the core, each over the same cell without it, so that a positive value means attraction. The defect is defined by the atoms added and removed, and may take any shape. The main value has the Fermi level at the middle of each method's own gap, and on each side the charge that HSE06 makes stable there, among those found. The cores' own bands keep their filling.", "cell": "A periodic cell of 576 atoms, 15.5 Å long along the line, has two straight dislocations of opposite sign, joined by a ribbon of intrinsic stacking fault. Each lies 19 Å from the nearest other, and the cell was strained to cancel its mean stress, except along the line. The two cores are chemically unlike, and can carry opposite charges, which shifts each one's electrostatic potential. One dislocation takes the defect.", "method": "Plane-wave PAW DFT in our DFT code, at 0 K, with no vibrations or spin–orbit coupling. Every run has a cutoff of 330 eV (the middle of its fade, and below the program's default for many elements) and Gaussian smearing of 0.01 eV. r²SCAN relaxed the structures, at its own lattice. The values in HSE06 and a dielectric-dependent r²SCAN hybrid (13.6% exact exchange, which is 1/ε∞ in r²SCAN) are single points on those. Each supercell's energy follows our DFT code's search for lower electronic states, magnetic ones included. The reference is a perfect supercell of 576 atoms with the same length along the line. Forces are under 0.02 eV/Å, at the k-point (¼, ¼, ¼). Charged cells have Kumagai and Oba's correction, with r²SCAN's static permittivity (a mean of 9.5), and the two cells are aligned by the potential at the atoms farthest from the cores. A charge counts only where our own test finds its carriers bound to the defect, and not spread through the cell or along a core. A carrier that only a hybrid's own relaxation would trap is missed.", "search": "At the core the learned potential PET-MAD made 62 relaxations, from unlike sites and from random leaps. At each charge of the main search another learned potential relaxed 42 starts. DFT relaxed 10 structures: the lowest of those and some sites picked for their strain or bonding, and at other charges its own lowest and some with a bond opened. The perfect crystal was searched likewise, with 6 in DFT.", "known_errors": "This kind of calculation missed its small check against measurements. In Si, r²SCAN binds neutral O 44% and neutral B 90% more strongly than measured, and neutral Au 53% more weakly, though measurements average over sites. A weaker check of sites, mostly against images of nitride alloys, passed with 9 of 10: in eight cases in GaN, AlN and diamond (four from one experiment) r²SCAN puts the solute on the observed side of the core, as its size alone would, and in GaN it picks the dislocation that gathers more Al, but not the one that gathers more Mg. Binding energies in other hosts, and the charge levels, are unchecked. In 15 repeats, a cell with 1.8 times the atoms changed r²SCAN's binding by 0.025 eV (3%) on average, and by up to 0.08 eV (20%) for a charged dopant in GaAs. In 5, a longer line changed it by 0.016 eV (1%) on average. In 29 random cases, two searches from different seeds, one twice as wide and neither with exchanges of atoms, gave main values within 0.05 eV in 25. For a vacancy and an interstitial in SiC they differed by 0.6 and 0.7 eV (19 and 66%). In 6 cases the energy at some charge differed by over 0.1 eV, so the other charges and the levels are less sure. On 67 bindings in 14 semiconductors, r²SCAN in VASP differed by 0.024 eV (2%) on average, and at most by 0.18 eV (43%), for Cu in InP. That leaves out five in which VASP ended in another spin state, and those in which it gave no value. In 58 tests of r²SCAN, PBEsol and RPBE on small cells, these settings gave forces within 0.5% of those at 600 eV with the default cores.", "doubts": ["A charged defect's binding here includes the electrostatic potential of a charged line, which depends on the distance to the other core, and in a real crystal on its screening.", "Some of these results are doubtful; see the notes after them."], "charge": {"at_the_core": -1, "in_the_perfect_crystal": -1}, "binding_energy_eV": {"r²SCAN": 1.15, "HSE06": 1.13, "dielectric-dependent r²SCAN hybrid": 1.18}, "agreement": "All find attraction. They span 0.05 eV, or 4% of their mean size.", "by_charge": {"+3": {"r²SCAN at the core": "not calculated", "r²SCAN in the perfect crystal": "leaves holes in a band"}, "+1": {"r²SCAN at the core": "changes the other dislocation's bonds, probably by passing carriers to it", "r²SCAN in the perfect crystal": "4 Al at 2.41–2.53 Å, 2.0 μB"}, "0": {"r²SCAN at the core": "changes the other dislocation's bonds, probably by passing carriers to it", "r²SCAN in the perfect crystal": "4 Al at 2.40–2.51 Å, 1.0 μB"}, "−1": {"r²SCAN at the core": "1 P + 3 Al at 2.36–2.44 Å, 0.0 μB", "r²SCAN in the perfect crystal": "4 Al at 2.38 Å, 0.0 μB", "binding_eV": {"r²SCAN": 1.15, "HSE06": 1.13}}}, "charge_levels": {"about": "Transitions between the charges that count, in eV above the perfect crystal's valence edge, so with no shallow, hydrogen-like ones. HSE06 has only the charges that r²SCAN makes stable in or near its gap, at the core or in the crystal. The core's are given only within the window in which the clean core stays neutral, as judged by the clean array's bands and by opening a bond to trap two carriers.", "r²SCAN": {"crystal's_gap": 1.92, "in_the_perfect_crystal": {"+1/0": 0.05, "0/−1": 0.49}, "window": [1.04, 1.38], "at_the_core": "none found", "binding_eV_with_the_Fermi_level_at_the_window's_ends": [1.15, 1.15]}, "HSE06": {"crystal's_gap": 2.28, "in_the_perfect_crystal": {"+1/0": 0.2, "0/−1": 0.69}, "window": [1.08, 1.72], "at_the_core": "none found", "binding_eV_with_the_Fermi_level_at_the_window's_ends": [1.13, 1.13]}}, "by_place": {"about": "r²SCAN's binding at each unlike place that it relaxed, with the charge −1 there and in the perfect crystal.", "columns": ["x from the core's middle (Å)", "y", "the clean site's volume (% over the crystal's)", "nearest atoms", "binding (eV)"], "rows": [[-0.2, -0.7, 1.4, "1 P + 3 Al at 2.36–2.44 Å", 1.15], [-0.2, -0.7, 0.6, "3 Al + 1 P at 2.36–2.44 Å", 1.14], [-3.2, -0.6, 4.8, "4 Al at 2.40–2.43 Å", 0.5], [-1.9, 2.6, 6.1, "4 Al at 2.41–2.42 Å", 0.44], [9.4, 8.9, 0.0, "4 Al at 2.38 Å", 0.01, "between the dislocations"], [1.0, -3.9, -5.3, "4 Al at 2.34–2.37 Å", -0.05]]}, "structures_in_r²SCAN": {"about": "Of the main states. Atoms are given in Å from the guest, with z along the line, and at the core y normal to {111}. The crystal's nearest neighbours are 2.37 Å apart. A Löwdin charge depends on its basis, and suits only a comparison of the two places.", "clean_core": {"period_ang": 7.75, "in_7.75_ang_of_line": {"rings_of_3_4_5_or_7_atoms": {"5": 3}, "atoms_without_their_four_usual_neighbours": {"P bonded to 3 Al and 1 P": 2}}, "shortest_and_longest_bonds_ang": {"Al–P": [2.32, 2.46], "P–P": [2.28, 2.28]}, "least_and_greatest_bond_angle_deg": [90, 125]}, "at_the_core": {"ang_from_the_core's_middle": 0.7, "side": "the extra half-plane's (compressed)", "clean_site's_Voronoi_volume_percent_over_the_crystal's": 1.4, "clean_site's_neighbours": {"Al": 3, "P": 1}, "electron's_potential_energy_at_the_clean_site_over_the_far_atoms'_eV": -0.97, "nearest_atoms": "1 P + 3 Al at 2.36–2.44 Å", "ang_off_its_site": 0.03, "host_atoms_that_moved_over_0.3_bonds": 0, "Lowdin_charge_e": -0.19, "moment_added_to_the_cell_muB": 0.0, "charge_correction_eV": 0.08, "atoms": ["Si 0.00 0.00 0.00", "P -0.02 -0.01 -2.36", "Al 2.13 0.96 0.35", "Al -0.03 -2.32 0.68", "Al -1.99 0.98 1.02", "P -3.32 0.17 -0.82", "Al -2.10 0.97 -2.67", "P 1.14 -3.20 -1.19", "P 3.30 0.14 -1.53", "Al -0.04 -2.29 -2.98", "P 1.81 3.31 -0.03", "P 3.07 0.17 2.42", "P -2.26 -3.07 0.95", "Al 1.97 0.93 -3.33", "P -1.73 3.32 1.53", "Al -3.35 -2.21 -0.94", "P 1.02 -2.96 2.71", "Al 3.29 -2.23 -1.36"]}, "in_the_perfect_crystal": {"nearest_atoms": "4 Al at 2.38 Å", "ang_off_its_site": 0.0, "host_atoms_that_moved_over_0.3_bonds": 0, "Lowdin_charge_e": -0.44, "moment_added_to_the_cell_muB": 0.0, "charge_correction_eV": 0.08, "atoms": ["Si 0.00 0.00 0.00", "Al -1.12 0.79 -1.94", "Al -1.12 0.79 1.94", "Al 2.24 0.79 0.00", "Al 0.00 -2.38 0.00", "P -0.01 0.00 -3.90", "P -0.01 0.00 3.90", "P -2.25 -3.19 0.00", "P 2.26 3.18 0.00", "P 3.38 0.00 1.94", "P 3.38 0.00 -1.94", "P 1.12 -3.19 1.94", "P 1.12 -3.19 -1.94", "P -3.38 0.01 -1.96", "P -1.13 3.18 -1.96", "P -3.38 0.01 1.96", "P -1.13 3.18 1.96"]}}, "notes_on_the_results": {"doubts": ["In r²SCAN the clean cell would itself take up charge at that Fermi level, so the neutral line isn't the true reference there."]}, "run_times": ["r²SCAN relaxation of the host alone in the dipole's cell, with a search for lower electronic states, in our DFT code (576 atoms): 26 s on one H100.", "a search of a defect's sites and shapes, with the learned potential PET-MAD, 2 runs (576 atoms): 162 to 226 s each on 16 vCPUs (AMD EPYC, Intel Xeon).", "r²SCAN relaxation of the defect in the dipole's cell, with a search for lower electronic states, in our DFT code, 10 runs (576 atoms): 26 to 140 s each on one H100.", "relaxations with a learned potential, and not DFT, 7 runs (576 atoms): 4 to 7 s each on one shared H100.", "HSE06 single point of the defect in the dipole's cell, with a search for lower electronic states, in our DFT code (576 atoms): 53 s on one H100.", "HSE06 single point of the host alone in the dipole's cell, with a search for lower electronic states, in our DFT code (576 atoms): 45 s on one H100.", "r²SCAN relaxation of carriers that the clean core traps, in the dipole's cell, with a search for lower electronic states, in our DFT code, 2 runs (576 atoms): 28 to 35 s each on one H100.", "HSE06 single point of carriers that the clean core traps, in the dipole's cell, with a search for lower electronic states, in our DFT code (576 atoms): 48 s on one H100.", "dielectric-dependent r²SCAN hybrid single point of the defect in the dipole's cell, with a search for lower electronic states, in our DFT code (576 atoms): 67 s on one H100.", "dielectric-dependent r²SCAN hybrid single point of the host alone in the dipole's cell, with a search for lower electronic states, in our DFT code (576 atoms): 65 s on one H100.", "r²SCAN relaxation of the host alone in the perfect supercell, with a search for lower electronic states, in our DFT code (576 atoms): 24 s on one H100.", "r²SCAN relaxation of the defect in the perfect supercell, with a search for lower electronic states, in our DFT code, 6 runs (576 atoms): 29 to 385 s each on one H100.", "HSE06 single point of the defect in the perfect supercell, with a search for lower electronic states, in our DFT code, 3 runs (576 atoms): 48 to 58 s each on one H100.", "HSE06 single point of the host alone in the perfect supercell, with a search for lower electronic states, in our DFT code (576 atoms): 44 s on one H100.", "dielectric-dependent r²SCAN hybrid single point of the defect in the perfect supercell, with a search for lower electronic states, in our DFT code (576 atoms): 66 s on one H100.", "dielectric-dependent r²SCAN hybrid single point of the host alone in the perfect supercell, with a search for lower electronic states, in our DFT code (576 atoms): 68 s on one H100."]}